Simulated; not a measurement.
{"formula": "ScPt4ZnGa2", "space_group": "P4/mmm", "property": "orbital make-up of the electronic states", "method": {"name": "r²SCAN, with Löwdin's projections of the states", "program": "our DFT code", "known_error": "In our tests on 61 crystals, our DFT code and VASP agreed within 0.05 eV on a centre and 1 point on a share nine times in ten, but another choice of orbitals often changes a share by 10 to 60% of itself, and typically moves a centre by 0.1 eV, or by 0.3 for an early metal's d and 0.7 for a metal's p."}, "notes": ["Our DFT code projects the states on free atoms' orbitals, made orthogonal by Löwdin's method, and our own script averages over energy, so counts and shares are approximate.", "A shell's centre is the mean energy of the middle 80% of its filled states, over all its element's atoms, and its marks are the means around their 10% and 90% points. Its count includes its share of the bonds, so a formally empty shell has one too.", "In our tests against measurement (in arXiv:1505.05245 and arXiv:2007.11150), r²SCAN put the d states of Zn and Cd 1.6 to 3.2 eV too high.", "Energies are from the Fermi level, and states are counted down to −12 eV, or −17 for Sc 3d, Zn 3d, Ga 4s and Ga 4p. A shell may have gaps between its marks, so its centre is a mean and needn't be a level. Weight in a distant band can pull a mark far out, and the centre too.", "Densities of states are of both spins, and are converged to about 5%, except beside narrow peaks and in dips. Those at the Fermi level are averaged over about 0.1 eV, so beside a steep edge they take in its tail.", "The rest of the states lies in shells that aren't named, such as most elements' outer s, or in no orbital, as between the atoms. Most metals' empty p shells aren't projected on, so their neighbours' counts and shares take in part of that weight.", "The d shell of Sc is wide enough to take in part of the neighbours' states, so its weight in the filled states and at the Fermi level can be too high.", "These states are calculated without spin–orbit coupling, which would split Pt 5d."], "structure": {"cell": {"a": 4.626, "c": 5.71}, "sites": [["Sc", "1a", 0, 0, 0], ["Pt", "4i", 0, 0.5, 0.2575], ["Zn", "1d", 0.5, 0.5, 0.5], ["Ga", "1b", 0, 0, 0.5], ["Ga", "1c", 0.5, 0.5, 0]], "relaxed_in": "r²SCAN", "starting_structure": "a calculated one from the Open Quantum Materials Database"}, "values": {"filled_shells": {"Sc 3d": {"electrons_per_atom": 1.9, "centre_eV": -3.35, "lower_mark_eV": -6.6, "upper_mark_eV": -0.5}, "Pt 5d": {"electrons_per_atom": 9.1, "centre_eV": -3.8, "lower_mark_eV": -5.9, "upper_mark_eV": -2.0}, "Zn 3d": {"electrons_per_atom": 10.0, "centre_eV": -7.72, "lower_mark_eV": -8.0, "upper_mark_eV": -6.6}, "Ga 4s": {"electrons_per_atom": 1.2, "centre_eV": -7.6, "lower_mark_eV": -9.8, "upper_mark_eV": -1.8}, "Ga 4p": {"electrons_per_atom": 2.5, "centre_eV": -4.44, "lower_mark_eV": -7.7, "upper_mark_eV": -0.8}}, "states_at_the_fermi_level_per_eV_per_atom": 0.26, "mean_states_per_eV_per_atom_in_ranges_from_the_fermi_level": {"−1.5 to 0 eV": 0.36, "−0.3 to 0 eV": 0.3, "0 to 0.3 eV": 0.26, "0 to 1.5 eV": 0.35}, "shares_at_the_fermi_level_percent": {"Pt 5d": 34, "Ga 4p": 27, "Sc 3d": 17, "Ga 4s": 6, "the rest": 16}, "states_at_the_fermi_level_per_eV_per_atom_of_its_element": {"Sc 3d": 0.35, "Pt 5d": 0.18, "Zn 3d": 0.006, "Ga 4s": 0.064, "Ga 4p": 0.29}}, "ground_state": {"method": "r²SCAN", "program": "our DFT code", "energy_above_hull_meV_per_atom": 100, "magnetic_order": "none"}, "notes_on_the_results": {"notes": ["Within 1.5 eV of the Fermi level the density of states, per eV and atom and averaged over about 0.1 eV, is highest (0.58) at +0.85 eV. It stays above half of that from +0.38 to +1.13 eV. Within 1.5 eV of the Fermi level it is lowest (0.26) at +0.15 eV."]}, "run_times": {"this_property": ["Our DFT code, r²SCAN single point with density of states (8 atoms, 384 k-points, 2,352-point k-mesh for the density of states): 36 s on 4 vCPUs (AMD EPYC)."]}}